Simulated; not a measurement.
{"formula": "Sc3Ni8Sn", "space_group": "R3m", "property": "electric field gradients and quadrupole couplings", "method": {"name": "r²SCAN", "program": "our DFT code", "known_error": "In our tests on 74 crystals, 83 quadrupole couplings of various elements lay typically 10% from the measured ones, and within 25% four times in five, though small ones can be far off."}, "notes": ["The gradients are for atoms at rest. Vzz is the tensor's principal value of largest size. A coupling is the size of eQVzz/h, for the isotope's tabulated quadrupole moment Q (Stone, IAEA, INDC(NDS)-0833, 2021). A site's number counts its element's sites in the structure's order.", "Spin–orbit coupling is left out, which can move the gradients at and beside Sn. In our tests it moved some heavy elements' by next to nothing, and Bi's in Bi₂Se₃ by over half.", "The gradient at Ni1, Ni2, Ni3 and Ni4 is less sure than the known error says. In our repeats of gradients over 0.3 × 10²¹ V/m² that passed our other checks, our DFT code's and VASP's sizes differed by over a quarter at 17 of 48 sites of Ni and 12 of 44 of Ir, against 4% of all others."], "caution": "Some of these results are doubtful; see the notes after them.", "structure": {"cell": {"a": 4.84, "c": 23.747}, "sites": [["Sc", "3a", 0, 0, 0], ["Sc", "3a", 0, 0, 0.1262], ["Sc", "3a", 0, 0, 0.5042], ["Ni", "3a", 0, 0, 0.3137], ["Ni", "3a", 0, 0, 0.8133], ["Ni", "9b", 0.1663, 0.8337, 0.3981], ["Ni", "9b", 0.167, 0.833, 0.8963], ["Sn", "3a", 0, 0, 0.6288]], "relaxed_in": "r²SCAN", "starting_structure": "a calculated one from the Alexandria database"}, "values": {"sites": {"Sc1": {"Vzz_1e21_V_per_m2": 0.21, "asymmetry": 0.0, "Vzz_axis": "along c (towards a neighbouring Sc)", "isotope": "45Sc", "quadrupole_coupling_size_MHz": 1.12, "highest_NQR_line_MHz": 0.241}, "Sc2": {"Vzz_1e21_V_per_m2": -0.64, "asymmetry": 0.0, "Vzz_axis": "along c (towards a neighbouring Sc)", "isotope": "45Sc", "quadrupole_coupling_size_MHz": 3.38, "highest_NQR_line_MHz": 0.724}, "Sc3": {"Vzz_1e21_V_per_m2": 0.05, "asymmetry": 0.0, "Vzz_axis": "along c (towards a neighbouring Sn)", "isotope": "45Sc", "quadrupole_coupling_size_MHz": 0.289, "highest_NQR_line_MHz": 0.062}, "Ni1": {"Vzz_1e21_V_per_m2": -4.12, "asymmetry": 0.0, "isotope": "61Ni", "quadrupole_coupling_size_MHz": 16.1, "highest_NQR_line_MHz": 8.07}, "Ni2": {"Vzz_1e21_V_per_m2": -3.92, "asymmetry": 0.0, "isotope": "61Ni", "quadrupole_coupling_size_MHz": 15.4, "highest_NQR_line_MHz": 7.68}, "Ni3": {"Vzz_1e21_V_per_m2": -4.4, "asymmetry": 0.05, "isotope": "61Ni", "quadrupole_coupling_size_MHz": 17.2, "highest_NQR_line_MHz": 8.62}, "Ni4": {"Vzz_1e21_V_per_m2": -4.49, "asymmetry": 0.26, "isotope": "61Ni", "quadrupole_coupling_size_MHz": 17.6, "highest_NQR_line_MHz": 8.88}, "Sn": {"Vzz_1e21_V_per_m2": 1.42, "asymmetry": 0.0}}}, "ground_state": {"method": "r²SCAN", "program": "our DFT code", "energy_above_hull_meV_per_atom": 11, "magnetic_order": "none"}, "notes_on_the_results": {"notes": ["At Sc3, a coarser mesh of k-points changes the gradient by 13%.", "At Ni1, Ni2, Ni3, Ni4 and Sn, a coarser mesh of k-points may change the gradient by up to a quarter, or by 0.04 × 10²¹ V/m² where it is small."]}, "run_times": {"this_property": ["Our DFT code, r²SCAN single point with electric field gradients (12 atoms, 1,323 k-points): 32 s on 16 vCPUs (AMD EPYC).", "Our DFT code, r²SCAN single point with electric field gradients (12 atoms, 500 k-points): 53 s on 4 vCPUs (AMD EPYC).", "Together these used 12 vCPU-minutes."]}}